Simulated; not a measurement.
{"formula": "Cs2Hg3S4", "space_group": "Ibam", "property": "relaxed structure and ground state", "method": {"name": "SCAN", "program": "VASP 6.6.1", "in_general": "The crystal is relaxed with density functional theory in VASP, a plane-wave PAW code, using SCAN, a meta-GGA functional, with spin. DFT starts from a learned potential's guess (PET-MAD or PET-OMat) where that lies near the starting structure, and from the starting structure too where the guess goes far. A few collinear magnetic orders are tried wherever a moment survives, and the relaxation keeps the starting symmetry unless such an order lowers it. All this is at 0 K, for perfectly ordered crystals, without zero-point energy, spin–orbit coupling, a Hubbard U or long-range dispersion forces. VASP gives the energies, forces and stresses, and our own optimiser moves the atoms and the cell, with the stress corrected for the finite cutoff."}, "values": {"volume_Å3_per_atom": 29.88, "density_g_per_cm3": 6.15, "formation_energy_eV_per_atom": -0.718, "band_gap_eV": 2.27, "least_direct_gap_eV": 2.3, "magnetic_order": "none"}, "structure": {"cell": {"a": 6.29, "b": 11.875, "c": 14.401}, "sites": [["Cs", "8j", 0.2422, 0.3782, 0], ["Hg", "4a", 0, 0, 0.25], ["Hg", "8g", 0, 0.3493, 0.25], ["S", "16k", 0.2234, 0.1306, 0.1428]], "relaxed_in": "SCAN", "starting_structure": "a measured one from the Crystallography Open Database", "before_relaxation": {"space_group": "Ibam", "cell": {"a": 6.278, "b": 11.601, "c": 14.431}, "sites": [["Cs", "8j", 0.2418, 0.3788, 0], ["Hg", "4a", 0, 0, 0.25], ["Hg", "8g", 0, 0.3402, 0.25], ["S", "16k", 0.2205, 0.1316, 0.143]]}}, "measured": ["Measured at 293 K: a = 6.278 Å, b = 11.601 Å and c = 14.431 Å (Islam et al., Chemistry of Materials, 2014; COD 4002165). The relaxed volume is 2.3% larger. In the measured cell, the relaxed fractional coordinates put every atom within 0.11 Å of its measured place."], "notes_on_the_results": {"notes": ["Relaxed Cs₂Hg₃S₄: space group Ibam, 18 atoms in the primitive cell, 29.88 Å³ per atom, 6.15 g/cm³", "Neighbours: Cs has 8 S at 3.59 to 3.86 Å [CsS₈ cube]. Hg1 has 4 S at 2.60 Å [HgS₄ tetrahedron, angles 107 to 115°]. Hg2 has 2 S at 2.34 Å (168° apart) [2 more S at 3.33 Å]. S has 2 Hg at 2.34 and 2.60 Å (94° apart) and 4 Cs at 3.59 to 3.86 Å. The shortest Hg–Hg distance is 3.58 Å and Cs–Hg 3.92 Å.", "Formation energy: −0.718 eV per atom, from bcc Cs (space group Im-3m), simple cubic Hg (space group Pm-3m; SCAN puts this form 1 meV per atom lower than α-Hg) and orthorhombic S₈ (space group Fddd).", "Magnetism: no moments survive from a start with parallel spins.", "Band gap (SCAN): 2.27 eV, indirect, from a point near k = (0.27, 0, 0) to Γ. At their nearest, the two edges' k-points lie 0.27 Å⁻¹ apart. The least direct gap is 2.30 eV, at Γ. Here k is in the reciprocal axes of the conventional cell."]}, "run_times": {"this_calculation": ["VASP, SCAN single point (18 atoms, 12 k-points, spin-polarised, light settings): 13 min on 4 vCPUs (AMD EPYC).", "VASP, SCAN single point (18 atoms, 45 k-points): 2.8 min on 16 vCPUs (AMD EPYC).", "The learned potential PET-OMat, finite-difference Hessian to precondition DFT's relaxation (18 atoms): 15 s on 4 vCPUs (AMD EPYC).", "VASP, SCAN relaxation (18 atoms, 12 k-points, 5 steps): 11 min on 16 vCPUs (Intel Xeon).", "VASP, SCAN single point with band energies (18 atoms, 24 k-points, bands at 85 k-points): 37 min on 16 vCPUs (Intel Xeon).", "Together these used 14 vCPU-hours."]}}